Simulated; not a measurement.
{"film": "amorphous In–Zn oxide (In:Zn = 5:1)", "defect": "two H in an oxygen vacancy", "method": "Plane-wave PAW DFT in VASP 6.6.1, with the potentials In_d, Ga_d_GW, Zn, O and H, at 450 eV, in a periodic amorphous cell of about 72 metal atoms, made self-consistent at the one k-point (¼, ¼, ¼). Each run begins with a rough one in PBEsol, which in a charged cell gives a BRMIX warning, as it starts from neutral atoms. Every run is a single point at a structure that r²SCAN relaxed in our DFT code, in a cell that a learned potential had quenched. A defect's structure is a minimum from a search about one site. It needn't be the lowest there, nor its charge the stable one. The cell has one defect for about 100 O, and a uniform background cancels any charge. Its O are matched to the perfect film's by the least movement, which also names any vacant site, and a distance from the defect is from the nearest of that site and its H. r²SCAN and LAK are meta-GGAs, and HSE06 is a screened hybrid. A shift is a core electron's binding energy, as XPS sees it, less its element's mean in the perfect cell. An initial-state shift has no hole, and is that of the depth of r²SCAN's 1s level, for the metals too. A shift with the hole comes from the cost in total energy of taking an electron from one atom's O 1s, In 3d, Ga 2p or Zn 2p shell and out of the cell, while the valence electrons relax, without spin, and the atoms and the other core electrons are held. That cost less the 1s level's depth is set against its mean over eight O, or two atoms of that metal, drawn at random from the perfect cell, and the difference is added to the initial-state shift. A defect's cell is aligned with the perfect one on the levels of the half of the atoms that lie furthest from the defect. The atoms described are any hydroxyl's O, the nearest metal to any H on metal and, where electrons are trapped, the nearby metal or pair of metals whose spheres gain most s electrons in r²SCAN. Beside an H, those must also match the metals that hold the electrons in our DFT code. If that leaves no O or no metal, the most changed one is added, which is that within 4 Å whose 1s level the defect moves most, up or down. In, Ga and Zn count as bonded to O within 2.65, 2.35 and 2.5 Å, and to H within 2.45, 2.2 and 2.25, and H to O within 1.3.", "film's_making": "The film is modelled by 7 cubic, periodic and stoichiometric cells of 174 atoms, with no surface and no hydrogen of their own. A learned potential cooled each from a melt, at 30 K/ps from 1,900 to 700 K, at no pressure. Most compositions were cooled more slowly, but those like this one then tend to crystallise. 1 more of this film's cells was dropped for beginning to crystallise. r²SCAN relaxed the cells to zero pressure, though a cube keeps a shear stress of about 1 GPa, and aged them: it put a vacancy (neutral, and +2) or a proton at each O, or a hydride beside each metal atom, relaxed, undid that and relaxed again, and kept any form that was over 0.04 eV lower with no O–O or metal–metal bond. A wider search can still find lower ones. A sputtered or ALD film isn't made so, and its structure may differ.", "known_errors": "An initial-state shift can have the wrong sign beside a defect: in our first 450 or so defects, r²SCAN's hole added 0.4 to 1.0 eV at a hydroxyl, and took 0.3 to 1.0 eV from a metal with trapped electrons, 0.2 ± 0.1 from a hydride's metal and 0.1 ± 0.2 from an O beside a vacancy. Beside a charged defect that was alone, with no free carriers, the shifts would be roughly 0.2 eV higher for each positive charge and lower for each negative one, which can be 100% of them, and that isn't added. The few drawn atoms leave the zero of the shifts with a hole unsure by about 0.04 eV, or 8% of a shift of 0.5 eV. In five defects' cells, a cutoff of 600 eV or four k-points moved r²SCAN's shifts by at most 0.01 eV, or 2% of their mean size. Between gases, such shifts were within about 5% of those of PySCF with all electrons, though each metal had only two or three gases. No larger cell was tried, and no second code has repeated a film.", "lab_check": "Against hydroxyls' measured O 1s shifts in eight crystalline hydroxides and oxyhydroxides, r²SCAN's were 14% (0.16 eV) off on average, mostly too small, which passes our bar of 25%. LAK's and HSE06's were 12% off. In amorphous InGaZnO₄, ZnGa₂O₄ and ZnAl₂O₄, seven separations of O 1s from a metal's line, less the same in that metal's own oxide, were 92% (0.23 eV) off in r²SCAN, which misses that bar, though the sources themselves scatter by 0.1 to 0.3 eV. The shifts of metal–metal bonds in GaSe and InSe had the right sign and were 33% too small, but are too few for a test. No shift at a vacancy or a hydride was checked.", "series": "XPS shifts: pairs of H in oxygen vacancies in amorphous In–Zn oxide (In:Zn = 5:1)", "cell": {"name": "cell 1, site 151", "atoms_with_no_defect": "In60 Zn12 O102", "side_Å": 13.3, "film's_density_g/cm³": 6.63}, "charge": "+2", "hydrogen_is": "one H on metal and a hydroxyl", "metals_about_the_vacant_site_in_the_perfect_film": "In4Zn", "atoms_within_4_Å_of_the_defect_or_described_below,_by_their_numbers_in_this_cell,_xyz_in_Å": "the vacant site: -0.57 0.33 0.33; H 173: 0.00 0.00 0.00; H 174: -0.22 2.74 -3.45; O 161: 0.06 1.83 -3.64; Zn 68: -0.39 -1.68 0.13; In 59: 0.19 0.91 -1.71; O 80: -0.73 3.61 -5.44; O 125: -0.72 2.90 -1.24; Zn 64: 1.66 2.20 -4.84; O 82: -2.06 0.39 -1.76; In 24: -1.35 1.56 -5.44; In 57: 0.90 0.29 2.49; O 109: 0.58 2.30 1.63; In 49: -3.22 -0.19 0.08; O 86: 0.23 -1.73 2.08; In 28: -1.27 2.97 0.81; O 132: -2.89 1.91 -4.11; O 169: 0.37 -1.03 -2.68; O 100: 2.40 3.99 -4.16; In 12: -2.87 2.40 -2.06; O 116: 2.64 0.54 1.35; In 10: -0.70 5.08 -1.59; O 123: -3.13 1.99 0.17; O 130: -2.20 -2.15 -0.53; O 148: 0.12 5.82 -3.35; O 144: -2.53 4.64 -2.58; Zn 69: 2.24 2.21 0.47; In 20: -1.99 5.15 -4.58; O 88: 2.17 1.81 -1.53; O 167: -0.95 0.22 3.57; O 118: 0.80 -3.18 -0.19; O 124: 0.62 1.00 -6.30; O 91: -3.18 -1.34 1.87; O 98: 2.99 -1.20 -1.49; Zn 71: -1.58 -1.04 -3.01; In 15: 1.22 5.58 -5.12; O 81: 2.47 0.43 -4.25; In 16: 3.20 3.66 -2.20; In 47: -1.65 -1.78 3.30; O 90: -1.15 -0.65 -4.98; O 149: -2.27 2.92 2.66; In 13: 3.78 -0.82 0.31; In 5: 1.69 -2.71 -2.24", "atoms": [{"line": "O 1s of atom 161", "is": "a hydroxyl's O", "neighbours_(and_how_many_O_each_metal_has)": "Zn at 2.03 Å (5 O), In at 2.15 Å (5 O), In at 2.30 Å (6 O); H at 0.966 Å", "from_the_defect_Å": 0.97, "in_the_perfect_film": "Zn at 1.93 Å (5 O), In at 2.07 Å (6 O), In at 2.12 Å (6 O), In at 2.59 Å (6 O)", "moved_from_there_Å": 0.51, "initial-state_shift_in_r²SCAN_eV": 0.93, "of_which_the_change_from_the_perfect_film_eV": 1.79, "shift_with_the_hole_eV": {"r²SCAN": 1.85, "LAK": 1.98, "HSE06": 1.82}}, {"line": "Zn 2p of atom 68", "is": "the nearest metal to an H on metal", "neighbours": "O at 1.94, 1.98 and 2.05 Å; H at 1.73 Å; nearest metal Zn at 3.07 Å", "from_the_defect_Å": 1.73, "in_the_perfect_film": "O at 1.98, 2.04, 2.05, 2.17 and 2.24 Å; nearest metal In at 2.99 Å", "moved_from_there_Å": 0.21, "initial-state_shift_in_r²SCAN_eV": 0.83, "of_which_the_change_from_the_perfect_film_eV": 0.9, "shift_with_the_hole_eV": {"r²SCAN": 0.47, "LAK": 0.47, "HSE06": 0.44}}], "other_atoms_within_4_Å": {"columns": "the atom (and its neighbours), its distance from the defect in Å, its initial-state shift in r²SCAN, and the change in that from the perfect film, in eV", "rows": ["In 59 (5 O and 1 H, was 6 O) 1.95 0.52 0.62", "O 80 (In3) 2.24 -0.34 -0.02", "O 125 (In4) 2.27 0.51 0.18", "Zn 64 (5 O) 2.40 -0.15 -0.04", "O 82 (In3Zn) 2.57 0.08 0.42", "In 24 (6 O) 2.57 -0.41 0.21", "In 57 (5 O, was 6 O) 2.61 0.21 0.38", "O 109 (In3Zn) 2.63 0.65 0.28", "In 49 (5 O, was 6 O) 2.71 0.51 0.41", "O 86 (In3Zn) 2.72 0.30 0.40", "In 28 (5 O, was 6 O) 2.77 0.48 0.21", "O 132 (In3) 2.87 -0.35 0.09", "O 169 (In3Zn, was In2Zn2) 2.89 0.01 0.13", "O 100 (In3Zn) 2.99 0.29 -0.04", "In 12 (6 O) 3.01 0.33 0.20", "O 116 (In2Zn) 3.02 0.08 0.17", "In 10 (5 O) 3.03 0.54 0.13", "O 123 (In4) 3.05 0.58 0.26", "O 130 (In3Zn) 3.09 0.14 0.20", "O 148 (In4) 3.10 0.07 0.06", "O 144 (In3Zn) 3.12 0.32 0.07", "Zn 69 (4 O) 3.19 0.25 0.07", "In 20 (6 O) 3.20 0.19 -0.12", "O 88 (In3Zn) 3.20 0.44 0.09", "O 167 (In3Zn) 3.26 0.03 0.17", "O 118 (In2Zn2) 3.28 0.14 0.21", "O 124 (In4Zn) 3.44 -0.24 0.12", "O 91 (In3Zn) 3.46 0.07 0.19", "O 98 (In3) 3.55 -0.04 0.03", "Zn 71 (4 O) 3.56 0.06 0.22", "In 15 (5 O) 3.60 0.09 0.04", "O 81 (In3Zn) 3.63 -0.21 0.14", "In 16 (6 O) 3.76 0.73 0.01", "In 47 (5 O) 3.80 -0.11 0.10", "O 90 (In3Zn) 3.83 0.13 0.04", "O 149 (In3Zn) 3.88 0.46 0.13", "In 13 (4 O) 3.88 0.18 0.03", "In 5 (6 O) 3.90 -0.38 0.03"]}, "initial-state_shifts_in_r²SCAN_of_the_cell's_100_O_other_than_a_hydroxyl's": {"mean_change_from_the_perfect_film_of_the_22_within_4_Å_eV": 0.15, "greatest_eV": {"here": 0.7, "at_the_same_sites_in_the_perfect_film": 0.69}, "number_over_+0.8_eV": {"here": 0, "at_the_same_sites_in_the_perfect_film": 0}}, "rough_addition_to_the_shifts_beside_the_defect_if_it_were_alone,_with_no_background_or_free_carriers,_as_a_point_charge_in_the_film's_calculated_static_permittivity_eV": 0.33, "mean_seconds_for_one_hole_on_16_vCPUs,_with_the_last_two_starting_from_r²SCAN's_orbitals": {"the start in PBEsol": 165, "r²SCAN": 230, "LAK": 358, "HSE06": 2012}, "run_times": ["r²SCAN ground state, with core levels and field gradients, in VASP, 2 runs (174 to 175 atoms): 629 to 740 s each on 16 vCPUs (AMD EPYC).", "single points with a core hole in r²SCAN, then LAK, then HSE06, in VASP, 2 runs (175 atoms): 2,549 to 2,982 s each on 16 vCPUs (AMD EPYC).", "LAK ground state, with core levels and field gradients, in VASP (175 atoms): 780 s on 16 vCPUs (AMD EPYC).", "HSE06 ground state, with core levels and field gradients, in VASP (175 atoms): 3,523 s on 16 vCPUs (AMD EPYC)."]}